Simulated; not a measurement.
{"formula": "C8H6Cl2O4", "space_group": "Pnma", "property": "doping limits", "method": {"name": "r²SCAN+rVV10 supercells of the charged native defects, at one k-point, corrected for their size, and set against HSE06's band edges", "program": "VASP 6.6.1, with our DFT code for the band edges and the permittivity, and pydefect 0.10.1 for the correction", "known_error": "Where two crystals' limits differed by 0.75 eV or more, the one with the lower value had reached the higher measured carrier density in 26 of 26 p-type pairs, mostly against three oxides, and 36 of 47 n-type ones, and in wide gaps the limits can be too hopeful by 0.7 eV or more."}, "notes": ["A limit is the Fermi level at which the first of these native defects costs nothing, and says nothing of whether a dopant dissolves or is shallow. The growth may be as rich in Cl as the element is at 0 K, and isn't limited by the hot gas."], "caution": "Some of these results are doubtful; see the notes after them.", "values": {"host_band_gap_eV": 1.91, "p_type_limit_above_valence_band_eV": null, "n_type_limit_below_conduction_band_eV": -0.41, "growth_for_these_limits": "the best for each doping"}, "structure": {"cell": {"a": 9.891, "b": 15.994, "c": 5.403}, "sites": [["C", "4c", 0.1103, 0.25, 0.1661], ["C", "4c", 0.2841, 0.25, 0.7395], ["C", "8d", 0.0112, 0.59, 0.7069], ["C", "8d", 0.1429, 0.1701, 0.036], ["C", "8d", 0.2312, 0.1719, 0.8436], ["H", "8d", 0.0261, 0.0997, 0.48], ["H", "8d", 0.0478, 0.5265, 0.7313], ["H", "8d", 0.0904, 0.6346, 0.7514], ["O", "4c", 0.0667, 0.25, 0.3763], ["O", "4c", 0.3648, 0.25, 0.567], ["O", "8d", 0.099, 0.0971, 0.1185], ["Cl", "8d", 0.2163, 0.5804, 0.2094]], "relaxed_in": "r²SCAN+rVV10", "starting_structure": "a measured one from the Crystallography Open Database"}, "ground_state": {"method": "r²SCAN+rVV10", "program": "our DFT code", "energy_above_hull_meV_per_atom": 367, "magnetic_order": "none"}, "notes_on_the_results": {"notes": ["The limits are from vacancies of C, H, O and Cl; interstitial C, H, O and Cl; the antisites C on H, C on O, C on Cl, H on C, H on O, H on Cl, O on C, O on H, O on Cl, Cl on C, Cl on H and Cl on O. Of the sites of C, only three were calculated. Net charges are in brackets, with any spin. The elements' usual charges are no guide here, so each is taken with its electrons paired at growing charges of both signs, up to one that is too great for it, and beyond 4 only as far as its ions' full charges lead. Unpaired electrons are tried where one of those states has a level for them. A listed state needn't be the defect's stable one anywhere in the gap, and at a high charge may include carriers that the host traps beside it. A defect that rebuilds its bonds in a way that wasn't calculated may cost less, which would make a limit too hopeful. The supercell has 160 atoms, and its images lie 10.8 Å apart. There, at one mean-value k-point, away from Γ, VASP relaxed 400 defect structures with PBEsol, and then, with r²SCAN+rVV10, each defect's best at each charge that it held. A relaxation stops, often at its first step in the second functional, once it is predicted to gain under 4 meV more in the first or 8 meV in the second, and that gain is counted. One that runs out of steps may have up to 50 meV left. The size correction (after Kumagai and Oba) uses a static permittivity of 3.5 to 4.0 by axis.", "Aligned by the mean electrostatic potential, HSE06's valence-band top lies 0.48 eV below r²SCAN+rVV10's, and its conduction-band bottom 0.36 eV above r²SCAN+rVV10's, whose gap is 1.08 eV with the supercell's settings. The chemical potentials are bounded by the crystal's competing phases, calculated in our DFT code with r²SCAN+rVV10 at 0 K, and by H₂ and O₂ at 1000 K and 1 bar, with free energies from CODATA and the NIST-JANAF tables. Any lower form of its own formula is ignored. These energies put the crystal 367 meV per atom above its competing phases of other formulas, so it is taken as level with them, which narrows the chemical potentials' range or fixes them. No growth is in equilibrium with so unstable a crystal. Its own atoms' chemical potentials are on average 0.37 eV higher than those that are used, and one element's may be many times that, which could shift a limit either way.", "p-type limit: not settled, since the atoms didn't settle around one form of Cl on C (+), which might pin first. The structures that did settle put it at −0.24 eV or more, counted from the valence-band top into the gap. Only with the Fermi level at that value would H on C (+) cost nothing. This is with chemical potentials, counted from the elements at 0 K, of 0.00 eV for C, −0.75 eV for H, −2.08 eV for O and −0.51 eV for Cl, in equilibrium with elemental C, solid CO₂ from the Materials Project, solid (H₃O)Cl from the Materials Project and solid HCl from the Materials Project.", "In that growth, with the Fermi level at the valence-band top, the formation energies, in the order in which the donors would pin it, are 0.24 eV for H on C (+), 0.46 eV for the H vacancy (+), 0.73 eV for Cl on O (+), 1.04 eV for O on Cl (+), 1.07 eV for H on O (+), 2.45 eV for the C vacancy (2+), 1.23 eV for the C vacancy (+, spin 1/2), 1.25 eV for interstitial H (+), 2.94 eV for O on C (2+), 1.61 eV for interstitial Cl (+), 3.60 eV for interstitial C (2+), 2.59 eV for Cl on C (+), 2.72 eV for interstitial C (+, spin 1/2), 2.82 eV for O on H (+), 3.54 eV for C on H (+), 3.95 eV for the Cl vacancy (+) and 4.52 eV for C on Cl (+). Where a defect costs more at a greater charge, by these energies it never takes that charge with the Fermi level in the gap. For a lower form of C on H (+) there is only a rough estimate from PBEsol, by which it would pin the Fermi level later. H on C (+) has 1 Cl at 1.33 Å and 1 O at 1.56 Å, where C had 2 C at 1.36 to 1.47 Å (of which 2 C are now 2.37 to 2.88 Å away), and lies 1.2 Å off the site, and one O atom has moved 1.2 Å towards the defect's site.", "n-type limit: −0.41 eV, counted from the conduction-band bottom into the gap, and so inside the band. Only with the Fermi level there would the H vacancy (−) cost nothing. This is with chemical potentials, counted from the elements at 0 K, of 0.00 eV for C, −0.71 eV for H, −2.08 eV for O and −0.64 eV for Cl, in equilibrium with elemental C, H₂ gas at 1000 K and 1 bar, solid CO₂ from the Materials Project and solid (H₃O)Cl from the Materials Project.", "In that growth, with the Fermi level at the conduction-band bottom, the formation energies, in the order in which the acceptors would pin it, are 0.41 eV for the H vacancy (−), 0.56 eV for H on O (−), 1.26 eV for O on C (2−), 0.65 eV for H on C (−), 0.67 eV for Cl on O (−), 0.76 eV for O on C (−, spin 1/2), 0.91 eV for O on Cl (−), 1.86 eV for the C vacancy (2−), 1.04 eV for interstitial H (−), 1.26 eV for interstitial Cl (−), 1.34 eV for the C vacancy (−, spin 1/2), 1.94 eV for O on H (−), 4.72 eV for interstitial C (2−), 2.76 eV for the Cl vacancy (−), 2.79 eV for Cl on C (−), 3.45 eV for interstitial C (−, spin 1/2), 3.52 eV for C on H (−) and 5.59 eV for C on Cl (−). Where a defect costs more at a greater charge, by these energies it never takes that charge with the Fermi level in the gap. Around the H vacancy (−), its nearest C (at first 1.09 Å away) moves about 0.85 Å outwards, and one C and one O have formed a bond of 1.44 Å.", "The C vacancy (4+), the C vacancy (3+), the H vacancy (3+), the H vacancy (2+), the O vacancy (2+), the O vacancy (+), the Cl vacancy (3+), the Cl vacancy (2+), interstitial C (4+), interstitial C (3+), interstitial H (3+), interstitial H (2+), interstitial O (2+), interstitial O (+), interstitial Cl (3+), interstitial Cl (2+), C on H (3+), C on H (2+), C on O (2+), C on O (+), C on Cl (3+), C on Cl (2+), H on C (3+), H on C (2+), H on O (3+), H on O (2+), H on Cl (2+), H on Cl (+), O on C (4+), O on C (+), O on C (3+), O on H (3+), O on H (2+), O on Cl (3+), O on Cl (2+), Cl on C (3+), Cl on C (2+), Cl on H (2+), Cl on H (+), Cl on O (3+) and Cl on O (2+) are left out, since each doesn't hold that charge here, and takes electrons from the valence band or from distant atoms. The C vacancy (4−), the C vacancy (3−), the H vacancy (3−), the H vacancy (2−), the O vacancy (2−), the O vacancy (−), the Cl vacancy (3−), the Cl vacancy (2−), interstitial C (4−), interstitial C (3−), interstitial H (3−), interstitial H (2−), interstitial O (2−), interstitial O (−), interstitial Cl (3−), interstitial Cl (2−), C on H (3−), C on H (2−), C on O (2−), C on O (−), C on Cl (3−), C on Cl (2−), H on C (3−), H on C (2−), H on O (3−), H on O (2−), H on Cl (2−), H on Cl (−), O on C (4−), O on C (3−), O on H (3−), O on H (2−), O on Cl (3−), O on Cl (2−), Cl on C (3−), Cl on C (2−), Cl on H (2−), Cl on H (−), Cl on O (3−) and Cl on O (2−) are left out, since each doesn't hold that charge here, and gives electrons to the conduction band or to distant atoms. Whether a defect holds a charge was tested only in PBEsol or r²SCAN, so a state that is left out might be held with the Fermi level between r²SCAN's band edge and HSE06's. The n-type limit lies beyond r²SCAN's own band edge, so such a state could pin the Fermi level sooner. One of the runs for each of the C vacancy (4−), H on O (−) and Cl on C (−) gave no usable energy, so a cheaper form may have been missed. A hole or an electron in a wide orbital that is made of a band's own states is taken to move with that band's edge from r²SCAN to HSE06. The formation energies above include that change, which is 0.95 eV for the C vacancy (2+), 0.95 eV for the H vacancy (+), 0.95 eV for the Cl vacancy (+), 0.95 eV for interstitial H (+), 0.95 eV for C on H (+), 0.95 eV for H on O (+), 0.95 eV for O on H (+), 0.95 eV for Cl on O (+), 0.71 eV for the H vacancy (−), 0.71 eV for interstitial C (2−), 0.71 eV for interstitial H (−), 0.71 eV for C on H (−), 0.71 eV for C on Cl (−), 0.71 eV for H on O (−), 0.71 eV for O on H (−) and 0.71 eV for Cl on O (−).", "The remaining notes are on the crystal's structure and ground state.", "Its volume ends 6% smaller than in the measured structure from which it began. The calculation leaves out thermal and zero-point expansion.", "In our tests on crystals of molecules, so narrow a gap in r²SCAN+rVV10 was typically 25 to 40% narrower than HSE06's, which may itself be too narrow."]}, "run_times": {"this_property": ["Our DFT code, r²SCAN single point, 2 runs (80 atoms): 6 s (12 k-points) and 40 s (48 k-points) on 16 vCPUs.", "Our DFT code, r²SCAN single point with band energies, 4 runs (80 atoms): from 13 s (30 k-points, bands at 4 k-points) to 50 s (12 k-points, bands at 39 k-points) on 16 vCPUs, summing to 92 s.", "Our DFT code, HSE06 single point with band energies (80 atoms, 8 k-points, bands at 1 k-point): 2.1 min on 32 vCPUs (Intel Xeon).", "Our DFT code, r²SCAN DFPT Γ-point phonons, permittivity and Born charges with their ground state (80 atoms, 24 k-points, further k-points of its own for the field's response): 24 min on 16 vCPUs (Intel Xeon).", "pydefect, finite-size charge corrections, 432 runs: 2 to 5 s each on 4 vCPUs, summing to 20 min.", "Its runs, timed or not, include those on the perfect crystal, and any on an element, but not those behind its hull of competing phases."]}}